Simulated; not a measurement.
{"formula": "La2NiCuSi4", "space_group": "Amm2", "property": "a calculation that gave no result", "of": {"calculation": "a search for hops in a learned potential", "settings": {"ion": "Si", "by": "vacancy"}}, "method": {"name": "a search for hops in a learned potential, for the crystal as relaxed in r²SCAN", "program": "UPET 0.3.1, and the DFT code"}, "structure": {"cell": {"a": 4.107, "b": 4.252, "c": 16.795}, "sites": [["La", "2a", 0, 0, 0], ["La", "2b", 0.5, 0, 0.2133], ["Ni", "2a", 0, 0, 0.7923], ["Cu", "2b", 0.5, 0, 0.4311], ["Si", "2a", 0, 0, 0.3555], ["Si", "2a", 0, 0, 0.6513], ["Si", "2b", 0.5, 0, 0.573], ["Si", "2b", 0.5, 0, 0.8565]], "relaxed_in": "r²SCAN", "starting_structure": "a calculated one from the Open Quantum Materials Database"}, "ground_state": {"method": "r²SCAN", "program": "dft", "energy_above_hull_meV_per_atom": 1, "magnetic_order": "none"}, "notes_on_the_results": {"notes": ["No barrier is given for Si by vacancies in all three directions, since the lowest path that was found between Si's own sites needs a hop of 4.19 Å, while Ni's lie 2.32 Å from them, so that a cycle of jumps through those, which isn't tried, may be lower. So DFT had no sound path to calculate. The search ran in the learned potential PET-MAD, in a supercell of 72 atoms that repeats every 10.5 Å, with the crystal's lattice held. The vacancy and its saddles were then relaxed again in a cell of 288 atoms (17.7 Å), whose energies are given. The vacancy is lowest at Si3. It is 0.17 eV higher at Si1, 0.21 eV higher at Si2 and 0.25 eV higher at Si4. Energies are counted from the vacancy's lowest form. The vacancy's lowest hops are one from Si3 to Si2, of 2.44 Å in the ac plane, with its saddle at 1.40 eV; one from Si1 to Si4, of 2.96 Å along ⟨110⟩, at 1.83 eV; one from Si1 to Si2, of 4.04 Å in the bc plane, at 2.57 eV; one from Si3 to Si1, of 4.19 Å in the ac plane, at 3.14 eV; one from Si3 to Si4, of 4.21 Å in the bc plane, at 3.21 eV. Of 25 candidate hops, 9 were followed to a saddle, and 1 of those proved to be several hops in a row. The search dropped 2 of the 25 beforehand, for lying over about 5 eV halfway or for sliding to another resting place. As the potential relaxes them, without DFT, the hops that it followed to a saddle cross the crystal in all three directions at 3.14 eV, which fails a check and may be far off. That figure doesn't count as a value. Every barrier, place, length and energy here, but the perfect crystal's, comes from structures that the learned potential relaxed and DFT didn't. In the supercell the potential has 1.44 eV for the saddle that limits its own easiest path, and on the same structures, with no atom moved, a second potential, PET-OMat, has 1.34 eV."]}, "run_times": {"this_calculation": ["The learned potential PET-MAD, relaxations and nudged elastic bands for a vacancy's hops, then single points of the smaller cell in PET-OMat (71 atoms, at least 9 paths, minima and saddles relaxed again with 287 atoms): 53 min on 16 vCPUs (AMD EPYC)."]}}